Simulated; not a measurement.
{"film": "amorphous Ga–Zn oxide (Ga:Zn = 1:5)", "defect": "an oxygen vacancy", "method": "Plane-wave PAW DFT in VASP 6.6.1, with the potentials In_d, Ga_d_GW, Zn, O and H, at 450 eV, in a periodic amorphous cell of about 72 metal atoms, made self-consistent at the one k-point (¼, ¼, ¼). Each run begins with a rough one in PBEsol, which in a charged cell gives a BRMIX warning, as it starts from neutral atoms. Every run is a single point at a structure that r²SCAN relaxed in our DFT code, in a cell that a learned potential had quenched. A defect's structure is a minimum from a search about one site. It needn't be the lowest there, nor its charge the stable one. The cell has one defect for about 100 O, and a uniform background cancels any charge. Its O are matched to the perfect film's by the least movement, which also names any vacant site, and a distance from the defect is from the nearest of that site and its H. The O K edge is the absorption of X-rays by one O's 1s electron, in the dipole approximation, as the mean of three polarisations. The cell is made self-consistent, without spin, with a whole 1s electron or half of one taken from that O and from the cell, in the meta-GGA r²SCAN or LAK. With that density held, the empty levels are found at four special k-points. A line's energy is its level, plus the cost in total energy of the whole hole in the same functional, plus one constant for each method, which puts crystalline ZnO's highest peak at 537.6 eV, the median of seven published spectra, which span 1.1 eV. Lines are Gaussians, 1 eV wide at half height, and there are no vibrations or excitations of a second electron. Everything is for 528 to 548 eV. The edge is where the cross-section first reaches 0.25 Mb, the mean energy is weighted by it, and a peak is a maximum that stands out by 3% of the highest. An initial-state shift is the depth of r²SCAN's 1s level with no hole, less the mean in the perfect cell. For that, the levels of the half of the atoms that lie furthest from the defect are aligned with the perfect cell's. The O is the hydroxyl's, or at a vacancy the one within 4 Å whose level the vacancy changes most, up or down. It's compared with the O at the same site of the perfect film. A film's spectrum would be the mean over all its O. The initial-state shifts aren't corrected for the charged defect's periodic images or background. In, Ga and Zn count as bonded to O within 2.65, 2.35 and 2.5 Å, and to H within 2.45, 2.2 and 2.25, and H to O within 1.3.", "film's_making": "The film is modelled by 7 cubic, periodic and stoichiometric cells of 150 atoms, with no surface and no hydrogen of their own. A learned potential cooled each from a melt, at 30 K/ps from 1,900 to 700 K, at no pressure. Most compositions were cooled more slowly, but those like this one then tend to crystallise. 1 more of this film's cells was dropped for beginning to crystallise. r²SCAN relaxed the cells to zero pressure, though a cube keeps a shear stress of about 1 GPa, and aged them: it put a vacancy (neutral, and +2) or a proton at each O, or a hydride beside each metal atom, relaxed, undid that and relaxed again, and kept any form that was over 0.04 eV lower with no O–O or metal–metal bond. A wider search can still find lower ones. A sputtered or ALD film isn't made so, and its structure may differ.", "known_errors": "At three sites in r²SCAN with a whole hole, a 3×3×3 mesh in place of the four k-points changed the cross-section by 1% on average, and moved the edge and peaks by at most 0.1 eV, though a faint peak can come or go. No larger cell was tried, and no second code has repeated a spectrum.", "lab_check": "Six measured peaks of crystalline β-Ga₂O₃, In₂O₃ and Mg(OH)₂ were compared with our nearest ones. On the scale that we had fixed beforehand, from the highest peaks of ZnO and MgO, r²SCAN's with a whole hole were 1.0 eV off on average, or 30% of the peaks' spacing, which misses our bar of 15%. That matched different peaks of MgO, so after seeing the spectra we set the scale here on ZnO alone. On it the miss is 0.5 eV (15%) with a whole hole in either functional, which is no fresh test. Half a hole does as well on the oxides, but gives no separate first peak in the hydroxide. The heights weren't checked, and we found no measured spectrum of a film like these or of a defect.", "series": "O K edges: oxygen vacancies in amorphous Ga–Zn oxide (Ga:Zn = 1:5)", "cell": {"name": "cell 3, site 90", "atoms_with_no_defect": "Ga12 Zn60 O78", "side_Å": 12.41, "film's_density_g/cm³": 5.27}, "charge": "+2", "metals_about_the_vacant_site_in_the_perfect_film": "Zn4", "atoms_within_4_Å_of_the_defect_or_described_below,_by_their_numbers_in_this_cell,_xyz_in_Å": "the vacant site: 0.00 0.00 0.00; Zn 45: 0.82 -0.57 -1.59; O 128: 1.52 1.18 -0.57; Zn 38: -0.06 1.97 0.42; O 127: -0.89 -1.69 -0.92; Zn 22: -2.06 -0.22 -1.05; Zn 58: 0.37 -0.27 2.39; O 117: -2.44 1.15 0.10; O 109: -0.42 1.56 2.30; O 126: 2.12 -0.85 1.69; O 141: -1.06 -1.56 2.21; Ga 0: -0.98 -2.67 0.76; Zn 44: 3.03 0.04 0.14; O 119: 2.36 -1.55 -1.12; O 79: -0.69 2.79 -1.23; O 124: 0.31 0.55 -3.10; Zn 13: 2.05 -2.56 0.58; Zn 39: 1.17 2.22 -2.23; O 85: 0.52 -3.67 0.62; O 107: 1.20 3.41 1.15; O 116: -2.56 -0.37 -2.88; Zn 55: -2.63 2.67 -1.14", "about_this_form": ["A wider search in r²SCAN has since found a lower form at this site and charge."], "O": "atom 127", "is": "the most changed O within 4 Å", "neighbours_(and_how_many_O_each_metal_has)": "Zn at 1.88 Å (3 O), Ga at 1.94 Å (4 O), Zn at 2.13 Å (5 O), Zn at 2.15 Å (4 O)", "from_the_defect_Å": 2.12, "in_the_perfect_film": "Ga at 1.88 Å (4 O), Zn at 1.91 Å (4 O), Zn at 2.04 Å (5 O), Zn at 2.12 Å (5 O)", "moved_from_there_Å": 1.35, "initial-state_shift_in_r²SCAN_eV": 0.73, "of_which_the_change_from_the_perfect_film_eV": 0.77, "absorption_in_the_perfect_film": {"cross-section_in_Mb_at_every_0.5_eV_from_528_eV": {"r²SCAN, whole hole": "0.00 0.00 0.00 0.00 0.00 0.00 0.01 0.06 0.16 0.30 0.51 0.71 0.79 0.87 1.06 1.15 1.05 0.94 0.88 0.85 0.78 0.68 0.64 0.63 0.59 0.57 0.54 0.48 0.42 0.41 0.42 0.41 0.36 0.33 0.32 0.31 0.33 0.35 0.35 0.37 0.38", "r²SCAN, half a hole": "0.00 0.00 0.00 0.00 0.00 0.01 0.05 0.11 0.19 0.31 0.47 0.56 0.63 0.78 0.97 1.13 1.15 1.13 1.11 1.06 0.97 0.89 0.86 0.78 0.77 0.77 0.70 0.60 0.55 0.55 0.55 0.47 0.43 0.41 0.38 0.39 0.40 0.41 0.42 0.42 0.42", "LAK, whole hole": "0.00 0.00 0.00 0.00 0.00 0.00 0.02 0.09 0.20 0.35 0.55 0.69 0.75 0.89 1.08 1.11 0.99 0.91 0.86 0.80 0.71 0.63 0.60 0.59 0.55 0.55 0.52 0.46 0.40 0.39 0.40 0.39 0.34 0.32 0.31 0.30 0.33 0.35 0.35 0.36 0.37"}, "peaks_in_eV_(and_Mb)": {"r²SCAN, whole hole": "535.4 (1.15)", "r²SCAN, half a hole": "535.8 (1.16)", "LAK, whole hole": "535.3 (1.12)"}, "edge_eV": {"r²SCAN, whole hole": 532.34, "r²SCAN, half a hole": 532.27, "LAK, whole hole": 532.18}, "mean_energy_eV": {"r²SCAN, whole hole": 538.68, "r²SCAN, half a hole": 539.03, "LAK, whole hole": 538.61}}, "absorption_with_the_defect": {"cross-section_in_Mb_at_every_0.5_eV_from_528_eV": {"r²SCAN, whole hole": "0.00 0.00 0.00 0.00 0.00 0.00 0.03 0.10 0.20 0.47 0.82 0.92 0.90 0.92 0.99 1.05 1.04 0.97 0.92 0.86 0.69 0.55 0.47 0.42 0.40 0.38 0.40 0.49 0.54 0.54 0.49 0.44 0.41 0.39 0.36 0.33 0.33 0.32 0.32 0.32 0.31", "r²SCAN, half a hole": "0.00 0.00 0.00 0.00 0.00 0.01 0.05 0.13 0.27 0.50 0.74 0.84 0.84 0.92 0.99 1.05 1.13 1.18 1.25 1.14 0.96 0.80 0.64 0.56 0.50 0.49 0.54 0.61 0.66 0.65 0.59 0.53 0.51 0.48 0.43 0.39 0.39 0.39 0.38 0.36 0.36", "LAK, whole hole": "0.00 0.00 0.00 0.00 0.00 0.01 0.05 0.12 0.24 0.55 0.82 0.82 0.83 0.89 1.00 1.04 0.99 0.92 0.90 0.82 0.64 0.52 0.44 0.40 0.40 0.38 0.40 0.48 0.52 0.52 0.48 0.43 0.40 0.37 0.34 0.32 0.32 0.32 0.32 0.32 0.30"}, "peaks_in_eV_(and_Mb)": {"r²SCAN, whole hole": "535.7 (1.05), 542.2 (0.54)", "r²SCAN, half a hole": "537.0 (1.25), 542.1 (0.67)", "LAK, whole hole": "535.4 (1.04), 542.2 (0.52)"}, "edge_eV": {"r²SCAN, whole hole": 532.13, "r²SCAN, half a hole": 531.94, "LAK, whole hole": 532.02}, "mean_energy_eV": {"r²SCAN, whole hole": 538.44, "r²SCAN, half a hole": 538.7, "LAK, whole hole": 538.39}}, "change_from_the_perfect_film_eV": {"edge": {"r²SCAN, whole hole": -0.2, "r²SCAN, half a hole": -0.33, "LAK, whole hole": -0.16}, "mean energy": {"r²SCAN, whole hole": -0.24, "r²SCAN, half a hole": -0.33, "LAK, whole hole": -0.21}}, "run_times": ["r²SCAN ground state, with core levels and field gradients, in VASP, 2 runs (149 to 150 atoms): 329 to 451 s each on 16 vCPUs (AMD EPYC).", "r²SCAN single point with a core hole, and its absorption at that density, in VASP, 2 runs (149 to 150 atoms): 1,836 to 2,333 s each on 16 vCPUs (AMD EPYC).", "r²SCAN single point with half a core hole, and its absorption at that density, in VASP, 2 runs (149 to 150 atoms): 1,255 to 1,543 s each on 16 vCPUs (AMD EPYC, Intel Xeon).", "LAK single point with a core hole, and its absorption at that density, in VASP, 2 runs (149 to 150 atoms): 1,395 to 1,896 s each on 16 vCPUs (AMD EPYC).", "LAK ground state, with core levels and field gradients, in VASP, 2 runs (149 to 150 atoms): 434 to 623 s each on 16 vCPUs (AMD EPYC, Intel Xeon)."]}